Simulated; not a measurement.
{"formula": "SrTaO3", "space_group": "Pnma", "property": "Seebeck coefficient against doping and temperature", "of": {"carriers": "electrons"}, "method": {"name": "Boltzmann equation at a constant relaxation time, on r²SCAN's bands with spin–orbit coupling", "program": "The DFT code and BoltzTraP2 26.3.1", "known_error": "In our tests on six undoped semimetals at 300 K, it had the wrong sign in four, and missed the measured coefficients by 9 to 177 μV/K. In later tests with the DFT code on ScAs and WSi₂, whose bands overlap by over 1 eV, it had the right signs, and missed their small coefficients by up to 7 μV/K. Our only test on a doped crystal whose bands overlap by over 0.1 eV in r²SCAN was Cu₃SbSe₄, which is really a semiconductor, and there it missed measured coefficients by up to 340 μV/K."}, "notes": ["Each mass is that of one parabolic band with as many electrons and the same conductivity or Seebeck coefficient. Those are of the electrons alone, and count the undoped crystal's own among them. The Seebeck mass is null where no such band was found.", "The values without an axis are for grains of all orientations side by side.", "While one sign of carrier conducts, the coefficient depends on how the relaxation time changes with energy, and not on its length. The second set of values has scattering in proportion to the density of states, which in doped crystals missed measurements by more, nearly always falling short, and sometimes had the wrong sign. Among undoped semimetals it had the measured sign in CoSi, NbP, NbAs, TaAs and ScAs, but on r²SCAN's bands not in Fe₂VAl.", "Doping only moves the Fermi level in the static crystal's bands, which is crude at 10²¹ per cm³. Phonon drag and polarons are left out, and whether the crystal can be so doped or so heated isn't calculated."], "caution": "Some of these results are doubtful; see the notes after them.", "values": {"seebeck_coefficient_microvolt_per_K": null}, "structure": {"cell": {"a": 5.68, "b": 8.082, "c": 5.686}, "sites": [["Sr", "4c", 0.005, 0.25, 0.4997], ["Ta", "4a", 0, 0, 0], ["O", "4c", 0.4988, 0.25, 0.4864], ["O", "8d", 0.2256, 0.5068, 0.2743]], "relaxed_in": "r²SCAN", "starting_structure": "a calculated one from the Open Quantum Materials Database"}, "ground_state": {"method": "r²SCAN", "program": "dft", "energy_above_hull_meV_per_atom": 72, "magnetic_order": "none"}, "notes_on_the_results": {"notes": ["The interpolation misses further points by about 25 meV, which is more than our check allows. So the figures are only a guide, and aren't counted as this crystal's values.", "The undoped crystal's own electrons and holes change the coefficient by 10 μV/K or more up to 10²¹ per cm³ at 300 K, up to 10²¹ at 600 K and up to 10²¹ at 900 K, and the second set's often at heavier doping and lower temperature too. Those values, of which some even have their sign reversed, hang on the overlap, and on giving electrons and holes the same relaxation time. r²SCAN can close a real gap.", "The bands have an overlap of 1.73 eV, against an overlap of 2.00 eV without spin–orbit coupling. A narrow gap or an overlap can change much with the method, and these results with it.", "Within 0.3 eV of their bottom, the conduction bands have minima at Γ (one valley) and at a point near k = (0, 0.12, 0) (2 valleys, 0.13 eV higher). Here k is in the reciprocal axes of the conventional cell. Valleys with a barrier of under 15 meV between them count as one.", "BoltzTraP2 interpolated the bands from 724 k-points that symmetry leaves distinct, and misses further points in and around the overlap by about 25 meV.", "If the real crystal has a gap, even HSE06 may leave it too narrow or closed, since the structure was relaxed without one, which can move the bonds that set it.", "The undoped values hang on the overlap, and the coefficient above all on the assumption that electrons and holes have the same relaxation time.", "The highest power factor is sought among the dopings of 10¹⁷ to 10²¹ per cm³ that give the coefficient the carriers' own sign, and leave the Fermi level within 0.5 eV of the overlap. At 900 K it is still rising at one of those limits. At 300 and 600 K there is no such doping. At 900 K its coefficient is under 100 μV/K in size, so the carriers' own conduction of heat would leave a poor thermoelectric."]}, "run_times": {"this_property": ["r²SCAN+SOC single point with band energies, 6 runs (20 atoms, 200 k-points): from 55 s (bands at 36 k-points) to 2.3 min (bands at 207 k-points) on 16 vCPUs, summing to 9.1 min.", "BoltzTraP2, band interpolation and Boltzmann transport (20 atoms, 12 bands, 724 irreducible k-points): 17 s on 4 vCPUs (AMD EPYC).", "BoltzTraP2, band interpolation and search for valleys (20 atoms, 12 bands, 724 irreducible k-points): 13 s on 4 vCPUs (AMD EPYC).", "Together these used 2.5 vCPU-hours."]}}